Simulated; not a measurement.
{"formula": "WMo2Te4Se2", "space_group": "P3m1", "property": "band gap", "method": {"name": "HSE06, without phonons or spin–orbit coupling, but for the values that name the coupling", "program": "dft", "known_error": "In our tests on 27 semiconductors to which it gave under 1 eV, HSE06 missed the measured gap by 0.2 eV on average."}, "notes": ["The change that spin–orbit coupling makes to the gap is from HSE06 made self-consistent with it.", "The gap with the coupling is the one to compare with measurement.", "In our tests on 16 gaps under 4 eV, HSE06 with the coupling was 0.2 eV narrower than measured on average, and it can be 1 eV narrower in an ionic crystal."], "caution": "Some of these results are doubtful; see the notes after them.", "structure": {"cell": {"a": 3.457, "c": 21.42}, "sites": [["W", "1a", 0, 0, 0], ["Mo", "1b", "1/3", "2/3", 0.3167], ["Mo", "1b", "1/3", "2/3", 0.6646], ["Te", "1a", 0, 0, 0.5794], ["Te", "1a", 0, 0, 0.7499], ["Te", "1b", "1/3", "2/3", 0.0855], ["Te", "1b", "1/3", "2/3", 0.9144], ["Se", "1a", 0, 0, 0.2415], ["Se", "1a", 0, 0, 0.3919]], "relaxed_in": "r²SCAN+rVV10", "starting_structure": "a calculated one from the Alexandria database"}, "values": {"band_gap_eV": 0.48, "gap_type": "direct", "valence_top_at": "H", "conduction_bottom_at": "H", "least_direct_gap_eV": 0.48, "band_gap_with_spin_orbit_eV": 0.15, "least_direct_gap_with_spin_orbit_eV": 0.15}, "ground_state": {"method": "r²SCAN+rVV10", "program": "dft", "energy_above_hull_meV_per_atom": 65, "band_gap_eV": 0.27, "band_gap_with_spin_orbit_eV": 0.0, "magnetic_order": "none"}, "notes_on_the_results": {"notes": ["The conduction bands are as low at K, to within 0.01 eV.", "In so narrow a gap the coupling may have inverted the bands, which this calculation doesn't check.", "The remaining notes are on the crystal's structure and ground state.", "Another structure of this formula, one from the Materials Project in space group P3m1 too but with its atoms arranged differently, lies 24 meV per atom below the crystal."]}, "run_times": {"this_property": ["HSE06 single point with band energies, 4 runs (9 atoms): from 36 s (49 k-points, bands at 5 k-points) to 81 s (144 k-points, bands at 3 k-points) on 16 vCPUs (AMD EPYC), summing to 3.6 min.", "HSE06 single point, 2 runs (9 atoms): 26 s (49 k-points) and 34 s (144 k-points) on 16 vCPUs.", "HSE06+SOC single point with band energies, 2 runs (9 atoms, 49 k-points): 2.7 min (bands at 2 k-points) and 3.1 min (bands at 4 k-points) on 32 vCPUs (AMD EPYC).", "Together these used 4.3 vCPU-hours."]}}